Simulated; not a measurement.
{"formula": "Na2Li2TiSe4", "space_group": "I-42m", "property": "refractive index and optical absorption", "method": {"name": "r²SCAN+rVV10 by independent particles, moved to HSE06's gap, without excitons, local fields, phonons or spin–orbit coupling", "program": "dft", "known_error": "In our tests on 54 crystals with direct gaps over 1.2 eV, it missed the refractive index measured below the gap by 3% on average, while Abbe numbers were about a quarter too high, and absorption near the edge was often only half the measured."}, "notes": ["The onsets share the error of HSE06's gap. In our tests on 150 semiconductors to which it gave 1 to 4 eV, HSE06 missed the measured gap by 0.3 eV on average, and was up to about 1 eV too narrow in ionic ones.", "Coordinates of k are in the reciprocal axes of the conventional cell.", "The remaining notes are on the crystal's structure and ground state.", "The gap in r²SCAN+rVV10 is typically 20 to 30% too narrow, by our tests."], "caution": "Some of these results are doubtful; see the notes after them.", "values": {"refractive_index_at_long_wavelengths": 2.05, "electronic_permittivity": 4.21, "refractive_index_at_589_nm": 2.18, "refractive_index_at_589_nm_by_polarisation": {"across c": 2.2, "along c": 2.15}, "birefringence_at_long_wavelengths": 0.04, "birefringence_at_589_nm": 0.053, "abbe_number": 9.9, "onset_of_direct_absorption_at_1_per_μm_eV": 3.41, "onset_above_band_gap_eV": 0.22, "onset_of_direct_absorption_at_10_per_μm_eV": 3.52, "direct_absorption_at_589_nm_per_μm": 0, "efficiency_of_an_ideal_solar_cell_0.5_μm_thick_by_direct_absorption_percent": 1.5}, "structure": {"cell": {"a": 6.272, "c": 12.434}, "sites": [["Na", "4e", 0, 0, 0.2815], ["Li", "4c", 0, 0.5, 0], ["Ti", "2a", 0, 0, 0], ["Se", "8i", 0.2214, 0.2214, 0.1072]], "relaxed_in": "r²SCAN+rVV10", "starting_structure": "a calculated one, made by putting other elements into a structure from the Materials Project or the Crystallography Open Database and relaxing it with the learned potential PET-OMat"}, "ground_state": {"method": "r²SCAN+rVV10", "program": "dft", "energy_above_hull_meV_per_atom": 45, "magnetic_order": "none"}, "notes_on_the_results": {"notes": ["Every transition is moved up by 0.73 eV, which makes the least direct gap 3.41 eV, as in HSE06. The band gap in HSE06 is 3.19 eV, and without phonons nothing is absorbed between the two.", "The transition across r²SCAN+rVV10's least direct gap, at a point near k = (0.55, 0, 0), is weak: its Kane energy 2|p|²/m is 0.11 eV, as a mean over polarisations (0.06 across c and 0.20 along c). The first transition at that point whose mean Kane energy is 1 eV or more lies 1.42 eV higher.", "The polarisations' onsets lie close together: their spread, from where one reaches 1 per μm to where all do, is 0.02 eV.", "Up to 10 eV, the mean ε₂, smoothed by 0.1 eV, has 5 peaks, of which the lowest in energy and the most prominent are 5.1 at 3.7 eV, 5.1 at 4.5 eV, 5.8 at 6.5 eV and 4.5 at 8.6 eV.", "Sunlight (AM1.5G) offers 1.1 mA/cm² above the band gap of 3.19 eV, of which a film 500 nm thick on a mirror, with no reflection at its front, absorbs 0.6 by direct transitions. With only the radiative loss of a perfect absorber with that gap, a film's efficiency would be 1.5%.", "Spin–orbit coupling, which is left out, narrows the band gap by 0.06 eV, and may move the onsets by as much."]}, "run_times": {"this_property": ["HSE06 single point with band energies (9 atoms, 75 k-points, bands at 6 k-points): 87 s on 16 vCPUs (Intel Xeon).", "r²SCAN+rVV10 single point with independent-particle optics (9 atoms, 75 k-points, 100 bands, k·p interpolation between the k-points): 61 s on 4 vCPUs (Intel Xeon).", "r²SCAN+rVV10 single point with independent-particle optics (9 atoms, 75 k-points, 1 k-point for the optics, 25 empty bands): 49 s on 4 vCPUs (Intel Xeon).", "Together these used 31 vCPU-minutes."]}}